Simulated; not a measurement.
{"formula": "CaMn5Cl12", "space_group": "C2/m", "property": "refractive index and optical absorption", "method": {"name": "r²SCAN+U+rVV10 by independent particles, moved to HSE06's gap, without excitons, local fields, phonons or spin–orbit coupling", "program": "dft", "known_error": "We have no test on magnets, and in our tests on 54 other crystals with direct gaps over 1.2 eV, it missed the refractive index measured below the gap by 3% on average."}, "notes": ["In a magnet one shift for all transitions is crude, and those within an ion's own shell, which colour many such crystals, are missing. Local fields would lower the index and the absorption most for light polarised perpendicular to its layers. In our tests on four layered semiconductors, that index less the one within the layers was 0.2 to 0.6 too high, so a large birefringence may be half the real one, and a small one many times too small or of the wrong sign.", "The onsets share the error of HSE06's gap. We have no test on such salts of divalent manganese, and in our tests on ten ionic halides without moments, to which it gave 4 to 6 eV, HSE06 was 1.1 to 2.6 eV narrower than the measured band gap.", "Coordinates of k are in the reciprocal axes of the conventional cell.", "The remaining notes are on the crystal's structure and ground state.", "In our tests on five chlorides and bromides, the gap in r²SCAN with a U was up to 1.5 eV too narrow.", "r²SCAN+U+rVV10 can choose the wrong magnetic order, or give one to a crystal that really has none."], "caution": "The crystal's structure or ground state is in some doubt; see the notes after the results.", "structure": {"cell": {"a": 6.492, "b": 11.245, "c": 11.813, "beta": 100.55}, "sites": [["Ca", "2a", 0, 0, 0], ["Mn", "2d", 0, 0.5, 0.5], ["Mn", "4g", 0, 0.3334, 0], ["Mn", "4h", 0, 0.1666, 0.5], ["Cl", "4i", 0.1268, 0, 0.3816], ["Cl", "4i", 0.3124, 0, 0.8769], ["Cl", "8j", 0.1279, 0.3336, 0.3829], ["Cl", "8j", 0.2177, 0.1767, 0.1232]], "relaxed_in": "r²SCAN+U+rVV10 (U = 1.7 eV on Mn)", "starting_structure": "a calculated one from the Alexandria database"}, "values": {"refractive_index_at_long_wavelengths": 1.79, "electronic_permittivity": 3.22, "refractive_index_at_589_nm": 1.82, "refractive_index_at_589_nm_by_polarisation": {"perpendicular to the ab plane": 1.79, "along a": 1.84, "along b": 1.84}, "birefringence_at_long_wavelengths": 0.045, "birefringence_at_589_nm": 0.048, "abbe_number": 41, "onset_of_direct_absorption_at_1_per_μm_eV": 5.59, "onset_above_band_gap_eV": 0.82, "onset_of_direct_absorption_at_10_per_μm_eV": 6.57, "direct_absorption_at_589_nm_per_μm": 0, "efficiency_of_an_ideal_solar_cell_0.5_μm_thick_by_direct_absorption_percent": 0.0}, "ground_state": {"method": "r²SCAN+U+rVV10", "program": "dft", "energy_above_hull_meV_per_atom": 12, "magnetic_order": "ferrimagnetic", "kind_of_order_is_decided_in_this_method": false}, "notes_on_the_results": {"notes": ["Every transition is moved up by 0.77 eV, which makes the least direct gap 4.85 eV, as in HSE06. The band gap in HSE06 is 4.77 eV, and without phonons nothing is absorbed between the two. The calculated cell is nearly 3 copies of a smaller one, whose bands it folds together, so the least direct gap here may be an indirect gap of that smaller cell.", "The transition across r²SCAN+U+rVV10's least direct gap, at a point near k = (0.22, 1, −0.5) in this cell's folded zone, is forbidden or nearly so: its Kane energy 2|p|²/m is under 0.01 eV. The first transition at that point whose mean Kane energy is 1 eV or more lies 1.95 eV higher.", "Direct absorption that is under 1 per μm, but can still matter in a thick piece, begins at the least direct gap of 4.85 eV.", "Some polarisation reaches 1 per μm at 5.23 eV, and at 5.82 eV all of them do, a spread of 0.59 eV. The first polarisation lies perpendicular to the ab plane and the last along b, 90° apart. In between, the strongest absorption falls back to 1.6 per μm, at 5.52 eV.", "Up to 12 eV, the mean ε₂, smoothed by 0.1 eV, has peaks of 4.3 at 8.5 eV and 5.0 at 11.0 eV.", "The remaining notes are on the crystal's structure and ground state.", "The magnetic order is undecided, since the lowest states are too close to rank with confidence."]}, "run_times": {"this_property": ["HSE06 single point with band energies (18 atoms, 12 k-points, bands at 9 k-points, spin-polarised): 86 s on 16 vCPUs (Intel Xeon).", "r²SCAN+U+rVV10 single point with independent-particle optics (18 atoms, 96 k-points, 196 bands, k·p interpolation between the k-points, spin-polarised): 3.5 min on 16 vCPUs (Intel Xeon).", "r²SCAN+U+rVV10 single point with independent-particle optics (18 atoms, 96 k-points, 1 k-point for the optics, 70 empty bands, spin-polarised): 1.9 min on 16 vCPUs (Intel Xeon).", "Together these used 1.8 vCPU-hours."]}}